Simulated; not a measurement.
{"material": "amorphous Al₀.₇Nb₀.₃O₁.₈ on monolayer WS₂", "family": "amorphous insulators on monolayer channels", "design": {"channel": "WS2", "host": "Al", "guest": "Nb", "share": 0.3, "nitrogen": 0}, "what": "one periodic stack of amorphous Al₀.₇Nb₀.₃O₁.₈ and monolayer WS₂, with two interfaces", "formula": "Al31Nb13W12H8O83S24", "method": "A stack is periodic, with one perfect trigonal prismatic sheet of 12 formula units between the two faces of a film of the insulator. The film was melted and quenched alone by the learned potential PET-MAD, with every mass set to 25 u, and four hydrogens on each face, which extra anions balance (two H₂O in an oxide). Restraints kept it within 21 Å, the anions apart, and each hydrogen on an anion near its face. That potential, with D3's dispersion, laid the sheet on the film and set the stack's height. Then r²SCAN+rVV10 relaxed its atoms for up to about eight steps at Γ, and r²SCAN at one other k-point lined up the sheet and the film's middle by the potentials at their atoms. The insulator's edges are medians over 6 cells of the glass alone, which PET-MAD quenched and r²SCAN relaxed. They are from PBE0 with 1/ε∞ of exact exchange, in one snapshot of PET-MAD's zero-point and 300 K vibrations. The sheet is cut from the 2H crystal, as r²SCAN+rVV10 relaxes that. Its edges are the free sheet's in HSE06, each moved as spin–orbit coupling moves r²SCAN's. The code is our DFT code, but for the crystal, the spin–orbit shifts and the glass's ε∞, which are VASP's.", "check_against_measurements": {"summary": "This method failed its check, against 20 barriers for holes by photoemission on MoS₂ and WS₂ of one or more layers. A change of insulator was 1.31 eV off (root mean square), where 0.5 was allowed and predicting no change gives 1.28. The values were 1.0 eV off, and the worst, one each of TiO₂ and ZnO, 2.5 eV. Three changes of channel on silica were 0.95 eV off, against 0.57. Six conduction edges by internal photoemission were from 0.4 eV too low to 1.4 eV too high. These figures are from before hydrogen was tethered to the anions in the melt. The channel's gap, which the barrier for electrons subtracts, is unchecked, as are the density, the permittivity and the bonds.", "properties": {}}, "caveats": ["The barriers rest on the dipoles of the film's faces, which the potential and the assumed amount of hydrogen set, and the standard errors leave that out. The potential feels no long-range field, and nothing keeps a film unpolarised. So a stack's barriers are for the film's middle, between faces whose own can differ by 2 eV. An insulator that is grown on a sheet may meet it quite differently, and its screening of the sheet's gap isn't included.", "A stack has a gap if r²SCAN gives it over 0.3 eV at its one k-point. The others are averaged in, and the mean is unsound if they are the majority.", "By our own rule, a cell is partly crystallised if its cations' strongest Bragg peak is over half a perfect crystal's. Glassy ones have 0.15 to 0.4 of it, and some lie between.", "The hybrid's gaps of these glasses can miss those of real films by about 2 eV either way. Silica's is 9.9 eV against a measured 8.9 (Afanas'ev and Stesmans, 2000).", "The quick quench leaves defects in some films, such as molecules of water, or silicon with under four anions."], "against_photoemission": "This very pair wasn't compared. In the check's Al₂O₃ on monolayer WS₂, the barrier for holes is 0.32 eV above one group's measured value. This design may miss by another amount.", "this_stack": {"electron_barrier_ev": 0.806, "hole_barrier_ev": 3.096, "r2scan_gap_at_one_k_point_ev": 1.948}, "mean_of_all_stacks": {"electron_barrier_ev": 0.764, "hole_barrier_ev": 3.139, "percent_with_a_gap": 100.0}, "partly_crystallised": false, "strongest_bragg_peak_of_the_cations": 0.319, "closest_pair_across_without_hydrogen": {"atoms": "S–O", "angstrom": 2.97}, "hydrogens_on_no_anion": 0, "quench_ps": 15.0, "structure_from_learned_potential": {"lattice_angstrom": [[10.97, 0.0, 0.0], [-5.485, 9.5, 0.0], [0.0, 0.0, 27.117]], "sites_fractional": [["W", 0.1644, 0.6564, 0.0641], ["S", 0.8301, 0.3226, 0.007], ["S", 0.8304, 0.3241, 0.1223], ["W", 0.3304, 0.9896, 0.0648], ["S", 0.9963, 0.6566, 0.0068], ["S", 0.9982, 0.6574, 0.121], ["W", 0.1636, 0.1564, 0.0648], ["S", 0.8306, 0.8237, 0.007], ["S", 0.8301, 0.8221, 0.1222], ["W", 0.33, 0.4895, 0.0644], ["S", 0.9971, 0.156, 0.0071], ["S", 0.9973, 0.1567, 0.1226], ["W", 0.4971, 0.8231, 0.0645], ["S", 0.1633, 0.4892, 0.0068], ["S", 0.1638, 0.4903, 0.1221], ["W", 0.4959, 0.3216, 0.0647], ["S", 0.1641, 0.9901, 0.0071], ["S", 0.1633, 0.9896, 0.1225], ["W", 0.6637, 0.6564, 0.0642], ["S", 0.3304, 0.3228, 0.007], ["S", 0.3306, 0.3237, 0.1223], ["W", 0.8309, 0.99, 0.0649], ["S", 0.4976, 0.6566, 0.0068], ["S", 0.4974, 0.6566, 0.1219], ["W", 0.6638, 0.1561, 0.0649], ["S", 0.3311, 0.8236, 0.0068], ["S", 0.3304, 0.8229, 0.1221], ["W", 0.8299, 0.489, 0.0643], ["S", 0.4973, 0.1561, 0.0072], ["S", 0.497, 0.1565, 0.1227], ["W", 0.9972, 0.8241, 0.0644], ["S", 0.6625, 0.4879, 0.0074], ["S", 0.6624, 0.4894, 0.1213], ["W", 0.997, 0.3228, 0.0647], ["S", 0.6645, 0.9899, 0.0073], ["S", 0.6632, 0.9891, 0.1224], ["Al", 0.4955, 0.5835, 0.6556], ["Nb", 0.656, 0.0717, 0.3275], ["O", 0.2921, 0.8471, 0.8843], ["Al", 0.064, 0.7967, 0.6012], ["O", 0.9909, 0.0788, 0.7811], ["O", 0.6716, 0.5032, 0.4001], ["Al", 0.1399, 0.0587, 0.7655], ["Al", 0.4869, 0.7455, 0.5604], ["O", 0.813, 0.5732, 0.2161], ["O", 0.1181, 0.0273, 0.3463], ["Nb", 0.2284, 0.3243, 0.63], ["O", 0.7656, 0.1537, 0.6302], ["Al", 0.0266, 0.0622, 0.5506], ["O", 0.9812, 0.1178, 0.4003], ["O", 0.7494, 0.615, 0.3069], ["O", 0.3095, 0.7893, 0.7857], ["Al", 0.2954, 0.8238, 0.447], ["O", 0.9823, 0.5634, 0.2934], ["O", 0.3995, 0.4545, 0.6005], ["O", 0.5721, 0.6577, 0.5374], ["O", 0.5577, 0.8775, 0.3268], ["O", 0.2426, 0.6402, 0.4583], ["Nb", 0.7579, 0.2029, 0.8054], ["O", 0.2154, 0.6703, 0.6928], ["O", 0.9699, 0.7154, 0.3675], ["O", 0.7184, 0.8327, 0.782], ["O", 0.564, 0.1002, 0.7988], ["O", 0.1703, 0.9595, 0.8117], ["Nb", 0.2371, 0.6538, 0.6251], ["O", 0.1297, 0.2355, 0.5747], ["O", 0.5198, 0.3269, 0.3291], ["O", 0.6015, 0.9237, 0.5457], ["O", 0.8241, 0.941, 0.6883], ["O", 0.0261, 0.906, 0.4426], ["O", 0.0854, 0.6538, 0.5834], ["O", 0.3513, 0.0266, 0.7326], ["Al", 0.7887, 0.6601, 0.3703], ["O", 0.1601, 0.4681, 0.6239], ["O", 0.2229, 0.8366, 0.3894], ["O", 0.8136, 0.3788, 0.8327], ["Nb", 0.8578, 0.9619, 0.4356], ["O", 0.5658, 0.9424, 0.7225], ["O", 0.8493, 0.137, 0.3236], ["O", 0.9877, 0.6903, 0.8655], ["O", 0.4977, 0.5096, 0.7843], ["Nb", 0.3253, 0.0509, 0.6668], ["O", 0.2761, 0.679, 0.315], ["O", 0.1941, 0.3489, 0.3603], ["Nb", 0.1104, 0.6486, 0.344], ["Al", 0.4886, 0.2154, 0.2743], ["O", 0.8866, 0.2413, 0.7553], ["Nb", 0.0488, 0.1835, 0.3323], ["Nb", 0.1701, 0.8026, 0.8323], ["O", 0.1875, 0.4524, 0.7628], ["O", 0.1705, 0.8037, 0.4946], ["O", 0.0563, 0.3534, 0.2794], ["O", 0.3086, 0.6867, 0.5508], ["O", 0.9284, 0.7403, 0.6438], ["Al", 0.6921, 0.2685, 0.6377], ["Al", 0.6145, 0.0172, 0.4863], ["O", 0.5092, 0.1483, 0.6475], ["Al", 0.7557, 0.0704, 0.5705], ["O", 0.7724, 0.4152, 0.6749], ["Nb", 0.5694, 0.3088, 0.4001], ["Al", 0.8341, 0.7216, 0.8711], ["Al", 0.6615, 0.8609, 0.7229], ["O", 0.261, 0.384, 0.4631], ["O", 0.8867, 0.0361, 0.5941], ["Nb", 0.2443, 0.4919, 0.4148], ["Al", 0.3173, 0.266, 0.4824], ["O", 0.7015, 0.986, 0.4385], ["O", 0.5804, 0.6849, 0.7079], ["Al", 0.1124, 0.9245, 0.4979], ["O", 0.6052, 0.1461, 0.2757], ["O", 0.4466, 0.7072, 0.6256], ["O", 0.0395, 0.8334, 0.2679], ["O", 0.6956, 0.3378, 0.5783], ["Al", 0.4507, 0.9587, 0.7599], ["O", 0.5577, 0.3824, 0.2406], ["Al", 0.3429, 0.4261, 0.7535], ["Al", 0.1474, 0.6382, 0.5179], ["O", 0.2366, 0.8838, 0.6288], ["Al", 0.0916, 0.891, 0.3862], ["Al", 0.6636, 0.645, 0.7676], ["O", 0.7717, 0.6189, 0.8151], ["O", 0.7124, 0.633, 0.9165], ["O", 0.7552, 0.5433, 0.5226], ["O", 0.0525, 0.6215, 0.7865], ["O", 0.5375, 0.8717, 0.8947], ["O", 0.2662, 0.1747, 0.6467], ["O", 0.2293, 0.2428, 0.7579], ["O", 0.8927, 0.8952, 0.8668], ["Al", 0.7831, 0.5746, 0.6673], ["O", 0.3524, 0.4469, 0.6891], ["Al", 0.5694, 0.491, 0.2938], ["O", 0.0391, 0.901, 0.5587], ["Al", 0.0596, 0.253, 0.7482], ["O", 0.6056, 0.1596, 0.376], ["O", 0.6856, 0.3157, 0.4572], ["O", 0.0778, 0.5036, 0.3849], ["Al", 0.8492, 0.9684, 0.8201], ["Al", 0.1478, 0.0095, 0.2806], ["O", 0.7788, 0.8002, 0.3949], ["O", 0.479, 0.5793, 0.2946], ["O", 0.19, 0.1072, 0.5074], ["O", 0.0904, 0.9578, 0.7112], ["Al", 0.904, 0.6627, 0.2691], ["O", 0.4494, 0.9625, 0.4659], ["O", 0.4634, 0.3542, 0.5218], ["Nb", 0.5906, 0.5074, 0.5569], ["O", 0.7872, 0.081, 0.8438], ["O", 0.8031, 0.6741, 0.7224], ["O", 0.0865, 0.133, 0.2721], ["O", 0.9805, 0.4798, 0.5077], ["O", 0.6416, 0.5611, 0.63], ["Al", 0.889, 0.5548, 0.8177], ["Nb", 0.787, 0.3798, 0.5157], ["O", 0.0487, 0.2279, 0.6811], ["O", 0.7492, 0.1727, 0.5205], ["O", 0.3983, 0.2405, 0.4293], ["Al", 0.1916, 0.616, 0.7541], ["Al", 0.8881, 0.1014, 0.6545], ["O", 0.4115, 0.6206, 0.3887], ["Al", 0.9182, 0.843, 0.6942], ["Al", 0.4432, 0.6918, 0.3266], ["O", 0.3214, 0.0892, 0.2644], ["O", 0.9022, 0.0055, 0.5024], ["H", 0.8696, 0.5769, 0.1885], ["H", 0.1528, 0.4255, 0.2736], ["H", 0.6492, 0.4341, 0.2227], ["H", 0.0054, 0.4043, 0.2845], ["H", 0.5587, 0.8019, 0.9069], ["H", 0.6431, 0.5373, 0.9093], ["H", 0.3871, 0.8563, 0.89], ["H", 0.6234, 0.9456, 0.8797]]}, "structure_after_r2scan": {"lattice_angstrom": [[10.97, 0.0, 0.0], [-5.485, 9.5, 0.0], [0.0, 0.0, 27.117]], "sites_fractional": [["W", 0.1756, 0.6364, 0.0616], ["S", 0.8417, 0.3026, 0.0037], ["S", 0.8417, 0.3032, 0.1196], ["W", 0.3415, 0.9693, 0.0617], ["S", 0.0085, 0.6366, 0.0036], ["S", 0.0088, 0.6364, 0.119], ["W", 0.1749, 0.1364, 0.0617], ["S", 0.8423, 0.804, 0.0039], ["S", 0.8416, 0.8031, 0.1197], ["W", 0.342, 0.4698, 0.0617], ["S", 0.0083, 0.1363, 0.0038], ["S", 0.0088, 0.1367, 0.1198], ["W", 0.5086, 0.803, 0.0618], ["S", 0.1752, 0.4696, 0.0038], ["S", 0.1754, 0.4698, 0.1195], ["W", 0.5074, 0.3018, 0.0615], ["S", 0.175, 0.9697, 0.0037], ["S", 0.175, 0.9698, 0.1196], ["W", 0.6754, 0.6367, 0.0614], ["S", 0.3412, 0.3029, 0.0037], ["S", 0.3415, 0.3029, 0.1195], ["W", 0.8424, 0.9701, 0.0619], ["S", 0.5088, 0.6367, 0.0038], ["S", 0.5089, 0.6363, 0.1196], ["W", 0.6751, 0.1364, 0.0617], ["S", 0.3421, 0.8029, 0.0038], ["S", 0.3418, 0.8028, 0.1196], ["W", 0.8414, 0.469, 0.0614], ["S", 0.5081, 0.1355, 0.0037], ["S", 0.508, 0.136, 0.1196], ["W", 0.0083, 0.8036, 0.0616], ["S", 0.6744, 0.4686, 0.004], ["S", 0.6733, 0.4681, 0.1187], ["W", 0.0085, 0.303, 0.0617], ["S", 0.6757, 0.9699, 0.004], ["S", 0.6752, 0.9699, 0.1197], ["Al", 0.4953, 0.5872, 0.6558], ["Nb", 0.6491, 0.0782, 0.3286], ["O", 0.2936, 0.8557, 0.8841], ["Al", 0.0653, 0.8036, 0.6023], ["O", 0.9892, 0.083, 0.7817], ["O", 0.6513, 0.5134, 0.402], ["Al", 0.1375, 0.0629, 0.7653], ["Al", 0.49, 0.7534, 0.5609], ["O", 0.8154, 0.5933, 0.217], ["O", 0.1041, 0.0305, 0.3519], ["Nb", 0.2276, 0.3306, 0.6314], ["O", 0.7761, 0.1634, 0.6234], ["Al", 0.0306, 0.071, 0.5525], ["O", 0.9734, 0.1294, 0.4044], ["O", 0.7435, 0.6236, 0.309], ["O", 0.3067, 0.7952, 0.7861], ["Al", 0.2916, 0.832, 0.4471], ["O", 0.967, 0.5605, 0.298], ["O", 0.3995, 0.4585, 0.6017], ["O", 0.5736, 0.6624, 0.5395], ["O", 0.5466, 0.884, 0.3283], ["O", 0.2437, 0.6508, 0.4584], ["Nb", 0.7568, 0.2065, 0.8067], ["O", 0.215, 0.676, 0.6933], ["O", 0.9538, 0.7112, 0.3748], ["O", 0.7172, 0.8367, 0.7822], ["O", 0.5633, 0.1037, 0.7992], ["O", 0.1684, 0.9632, 0.8116], ["Nb", 0.2405, 0.6632, 0.6258], ["O", 0.1293, 0.2448, 0.5754], ["O", 0.5186, 0.3372, 0.3295], ["O", 0.6062, 0.9301, 0.5442], ["O", 0.8212, 0.9468, 0.6896], ["O", 0.0128, 0.9114, 0.4481], ["O", 0.0874, 0.6617, 0.5836], ["O", 0.3533, 0.0354, 0.7321], ["Al", 0.7764, 0.6678, 0.3728], ["O", 0.1642, 0.4774, 0.6236], ["O", 0.2099, 0.8423, 0.3915], ["O", 0.8136, 0.3827, 0.8342], ["Nb", 0.8529, 0.9739, 0.4388], ["O", 0.5599, 0.9435, 0.722], ["O", 0.8417, 0.1379, 0.326], ["O", 0.9845, 0.6939, 0.8669], ["O", 0.4966, 0.5139, 0.784], ["Nb", 0.3316, 0.0597, 0.6661], ["O", 0.2644, 0.6798, 0.3197], ["O", 0.1874, 0.3533, 0.3616], ["Nb", 0.0976, 0.6514, 0.3475], ["Al", 0.4868, 0.2235, 0.2759], ["O", 0.8824, 0.2428, 0.7557], ["Nb", 0.0409, 0.187, 0.3346], ["Nb", 0.1671, 0.807, 0.8334], ["O", 0.1851, 0.4573, 0.7632], ["O", 0.1689, 0.8105, 0.4953], ["O", 0.0455, 0.355, 0.2815], ["O", 0.3118, 0.6968, 0.5509], ["O", 0.9275, 0.7451, 0.6438], ["Al", 0.6969, 0.2717, 0.6334], ["Al", 0.6062, 0.0249, 0.4878], ["O", 0.5143, 0.1516, 0.6459], ["Al", 0.7796, 0.0724, 0.5619], ["O", 0.7759, 0.4184, 0.6714], ["Nb", 0.5628, 0.3187, 0.4007], ["Al", 0.8293, 0.7239, 0.8716], ["Al", 0.6585, 0.8648, 0.7234], ["O", 0.2539, 0.3903, 0.4641], ["O", 0.8942, 0.033, 0.5978], ["Nb", 0.24, 0.4988, 0.4152], ["Al", 0.3143, 0.2753, 0.4832], ["O", 0.6929, 0.9894, 0.4405], ["O", 0.5802, 0.6895, 0.7079], ["Al", 0.1138, 0.9321, 0.5], ["O", 0.6041, 0.1549, 0.2763], ["O", 0.4474, 0.7129, 0.6258], ["O", 0.0424, 0.8328, 0.2791], ["O", 0.689, 0.3474, 0.576], ["Al", 0.4486, 0.9633, 0.7605], ["O", 0.5519, 0.3893, 0.2415], ["Al", 0.34, 0.4304, 0.7544], ["Al", 0.1486, 0.6457, 0.5189], ["O", 0.2384, 0.8905, 0.6291], ["Al", 0.0731, 0.8896, 0.3906], ["Al", 0.663, 0.6492, 0.7678], ["O", 0.7715, 0.6229, 0.8148], ["O", 0.6978, 0.6335, 0.9139], ["O", 0.7571, 0.5526, 0.521], ["O", 0.0515, 0.6266, 0.7879], ["O", 0.5271, 0.85, 0.887], ["O", 0.2692, 0.1817, 0.6471], ["O", 0.2271, 0.2473, 0.7579], ["O", 0.8905, 0.8979, 0.8672], ["Al", 0.7846, 0.578, 0.667], ["O", 0.3512, 0.4523, 0.6897], ["Al", 0.5647, 0.5, 0.2943], ["O", 0.04, 0.9081, 0.5596], ["Al", 0.0565, 0.2565, 0.7486], ["O", 0.6008, 0.169, 0.3764], ["O", 0.6884, 0.3323, 0.4551], ["O", 0.0689, 0.5066, 0.3884], ["Al", 0.8478, 0.9724, 0.8208], ["Al", 0.1447, 0.0128, 0.2873], ["O", 0.7814, 0.8191, 0.3951], ["O", 0.4736, 0.5878, 0.2953], ["O", 0.1868, 0.1147, 0.5078], ["O", 0.0867, 0.9618, 0.7112], ["Al", 0.8985, 0.6668, 0.2723], ["O", 0.4432, 0.9749, 0.4661], ["O", 0.4616, 0.3618, 0.5217], ["Nb", 0.5941, 0.5117, 0.5573], ["O", 0.7866, 0.085, 0.8448], ["O", 0.8014, 0.6765, 0.7219], ["O", 0.0814, 0.1336, 0.2756], ["O", 0.9817, 0.4865, 0.5083], ["O", 0.6419, 0.565, 0.6302], ["Al", 0.8883, 0.5585, 0.8193], ["Nb", 0.7874, 0.387, 0.5143], ["O", 0.0477, 0.2336, 0.6812], ["O", 0.7457, 0.1818, 0.5188], ["O", 0.3912, 0.2448, 0.4299], ["Al", 0.1902, 0.6221, 0.755], ["Al", 0.8856, 0.1062, 0.6545], ["O", 0.4096, 0.624, 0.3896], ["Al", 0.9146, 0.8472, 0.6943], ["Al", 0.4346, 0.6974, 0.3281], ["O", 0.3183, 0.0942, 0.2717], ["O", 0.8924, 0.036, 0.5088], ["H", 0.8715, 0.5962, 0.1893], ["H", 0.1412, 0.4271, 0.2743], ["H", 0.6358, 0.4383, 0.2204], ["H", 0.994, 0.4053, 0.2868], ["H", 0.5496, 0.7857, 0.9035], ["H", 0.6288, 0.5385, 0.9055], ["H", 0.3831, 0.8527, 0.8894], ["H", 0.616, 0.9357, 0.8812]]}, "definitions": "The barrier for holes is the channel's valence edge less the insulator's, and that for electrons is the insulator's conduction edge less the channel's. By our own rule, the glass's valence edge passes over one filled level for every 20 anions, which in oxides usually puts it 0.2 to 0.7 eV under the highest, and with nitrogen can put it further. Its conduction edge passes over up to as many empty levels that are spread over fewer than ten atoms.", "run_times": ["r²SCAN and HSE06 on the channel in our DFT code, 2 runs (3 to 12 atoms): 22 to 28 s each on 16 vCPUs (AMD EPYC, Intel Xeon).", "melt, quench and vibrations of the glass with PET-MAD, 6 runs (112 atoms): 2,189 to 4,916 s each on 4 vCPUs (AMD EPYC).", "r²SCAN relaxation of the glass in our DFT code, 6 runs (112 atoms): 214 to 673 s each on 16 vCPUs (AMD EPYC, Intel Xeon).", "levels of the glass in our DFT code, once with HSE06 and twice with dielectric-dependent PBE0, 6 runs (112 atoms): 176 to 560 s each on 16 vCPUs (AMD EPYC, Intel Xeon).", "melt and quench of the film with PET-MAD, 16 runs (135 atoms): 810 to 2,739 s each on 4 vCPUs (AMD EPYC, Intel Xeon).", "relaxation of the sheet on the film with PET-MAD and D3, 16 runs (171 atoms): 274 to 690 s each on 4 vCPUs (AMD EPYC, Intel Xeon).", "r²SCAN+rVV10 relaxation of the stack in our DFT code, 16 runs (171 atoms): 51 to 318 s each on 16 vCPUs (AMD EPYC, Intel Xeon)."]}